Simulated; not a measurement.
{"formula": "Ni3AuGa2", "space_group": "P4/mmm", "property": "Mössbauer parameters", "of": {"nucleus": "197Au"}, "method": {"name": "r²SCAN", "program": "dft", "known_error": "Those of linear gold(I) were 11 to 38% too small, and those of square-planar gold(III) up to 1.9 mm/s off, most of all where the measured one is near zero."}, "notes": ["Spin–orbit coupling is left out, which can move the gradients at and beside Au. In our tests it moved some heavy elements' by next to nothing, and Bi's in Bi₂Se₃ by over half."], "values": {"sites": {"Au": {"isomer_shift_mm_per_s": null, "quadrupole_splitting_mm_per_s": 0.19, "Vzz_1e21_V_per_m2": 1.79, "asymmetry": 0, "Vzz_axis": "along c"}}}, "structure": {"cell": {"a": 2.891, "c": 9.025}, "sites": [["Ni", "1a", 0, 0, 0], ["Ni", "2g", 0, 0, 0.305], ["Au", "1d", 0.5, 0.5, 0.5], ["Ga", "2h", 0.5, 0.5, 0.1604]], "relaxed_in": "r²SCAN", "starting_structure": "a calculated one from the Alexandria database"}, "ground_state": {"method": "r²SCAN", "program": "dft", "energy_above_hull_meV_per_atom": 60, "magnetic_order": "none"}, "notes_on_the_results": {"notes": ["The parameters are for atoms at rest. Velocities are for the γ ray of 77.3 keV. The splitting has the sign of eQVzz, for the ground level's tabulated quadrupole moment Q of +547 mb (Stone, IAEA, INDC(NDS)-0833, 2021).", "At Au the isomer shift comes out as +1.22 mm/s.", "By Löwdin's projections in the DFT code, Au's d orbitals hold 9.70 electrons, and dxy + dx²−y² − (dxz + dyz)/2 − dz² is +0.04, with z along the axis of Vzz. These counts move charge from anions to cations, so they compare only between sites with like neighbours, and to about 0.03 electron. A positive imbalance makes Vzz more positive, but uneven p orbitals, which aren't counted, often outweigh it.", "The isomer shift is against a source in Pt, from the density at the nucleus by a straight line that is fitted to the measured shifts of 12 sites. It misses those by nearly a fifth of their range, so the shift isn't given as a value."]}, "run_times": {"this_property": ["r²SCAN single point with electric field gradients (6 atoms, 5,292 k-points): 66 s on 4 vCPUs (Intel Xeon).", "r²SCAN single point with electric field gradients on a coarser k-mesh as a check (6 atoms, 2,420 k-points): 24 s on 4 vCPUs (Intel Xeon).", "r²SCAN single point (6 atoms, 1,152 k-points): 20 s on 4 vCPUs (AMD EPYC).", "Together these used 7.3 vCPU-minutes."]}}